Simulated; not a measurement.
{"formula": "CsBBr4", "space_group": "Cmcm", "property": "band gap", "method": {"name": "HSE06, without phonons or spin–orbit coupling, but for the values that name the coupling", "program": "dft"}, "notes": ["Coordinates of k are in the reciprocal axes of the conventional cell."], "structure": {"cell": {"a": 9.995, "b": 8.964, "c": 10.514}, "sites": [["Cs", "4c", 0, 0.2108, 0.25], ["B", "4c", 0, 0.6998, 0.25], ["Br", "8f", 0, 0.1671, 0.5945], ["Br", "8g", 0.1647, 0.568, 0.25]], "relaxed_in": "r²SCAN+rVV10", "starting_structure": "a calculated one, made by putting other elements into a structure from the Materials Project or the Crystallography Open Database and relaxing it with the learned potential PET-OMat"}, "values": {"band_gap_eV": 5.94, "gap_type": "indirect", "valence_top_at": "zone-boundary point k = (1, 0, 0)", "conduction_bottom_at": "Γ", "least_direct_gap_eV": 5.98, "least_direct_gap_at": "zone-boundary point k = (1, 0, 0)", "band_gap_with_spin_orbit_eV": 5.89}, "ground_state": {"method": "r²SCAN+rVV10", "program": "dft", "energy_above_hull_meV_per_atom": 58, "band_gap_eV": 5.1, "magnetic_order": "none"}, "notes_on_the_results": {"notes": ["The gap with spin–orbit coupling is HSE06's, less the 0.05 eV that the coupling takes from the gap in r²SCAN on this structure.", "The remaining notes are on the crystal's structure and ground state.", "The crystal lies 58 meV per atom above another structure of this formula, one built by analogy with a form of CsFeI₄, in space group P2_1/c."], "on_the_method": {"known_error": "In our tests on ten ionic halides to which it gave 4 to 6 eV, HSE06 was 1.1 to 2.6 eV narrower than the measured band gap."}}, "run_times": {"this_property": ["HSE06 single point with band energies (12 atoms, 16 k-points, bands at 3 k-points): 9 s on 16 vCPUs (AMD EPYC).", "r²SCAN single point, 2 runs (12 atoms): 8 s (96 k-points) and 10 s (32 k-points) on 4 vCPUs.", "r²SCAN single point with band energies (12 atoms, 32 k-points, bands at 42 k-points): 8 s on 16 vCPUs (AMD EPYC).", "r²SCAN single point with band energies (12 atoms, 32 k-points, bands at 10 k-points): 9 s on 4 vCPUs (AMD EPYC).", "r²SCAN+SOC single point with band energies (12 atoms, 32 k-points, with a search for the band edges over many further k-points): 12 s on 16 vCPUs (AMD EPYC).", "Together these used 9.5 vCPU-minutes.", "Of these, the runs added for a study of the band edges with spin–orbit coupling (methods run: r²SCAN, r²SCAN+SOC) used 7.1 vCPU-minutes.", "A calculation may also rest on runs that weren't added for it."]}}